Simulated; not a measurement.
{"formula": "SnO2", "space_group": "P4_2/mnm", "property": "point defect", "of": {"defect": "interstitial Mg"}, "method": {"name": "r²SCAN supercell at one k-point, searched from several starting structures in PBEsol, corrected for its size, and set against HSE06's band edges, with the energies of the states that are stable or nearly so from a larger supercell of 144 atoms", "program": "VASP 6.6.1, with our DFT code for the band edges and the permittivity, and pydefect 0.10.1 for the correction", "known_error": "This sort of defect wasn't checked systematically, but donors' levels deeper than 0.1 eV were 0.4 eV from measured ones on average, and anion vacancies' 0.6 eV; formation energies were 0.5 eV off for Schottky and Frenkel pairs, nearly all in halides, and a like calculation of neutral oxygen vacancies was 0.8 eV off; those tests had no larger supercell."}, "notes": ["Charges from +2 to 0 were calculated, in a supercell of 72 atoms whose images lie 9.5 Å apart. There, at one mean-value k-point, away from Γ, VASP relaxed eight defect structures with PBEsol, and then, with r²SCAN, the best at each charge that the defect held. A relaxation stops, often at its first step in the second functional, once it is predicted to gain under 4 meV more in the first or 8 meV in the second, and that gain is counted. One that runs out of steps may have up to 50 meV left. The size correction (after Kumagai and Oba) uses a static permittivity of 9.6 to 11.9 by axis.", "Only its likeliest places were calculated, so a lower one may have been missed. Only the nearest neighbours are listed, so longer bonds may be left out. HSE06 often makes so wide a gap too narrow, by a few tenths of an eV or, in the widest, by over 2 eV, so levels may lie further from one edge or both than is given, and one just inside the true gap may be missed. The edges' error also passes into the formation energies of charged states, and of those with a shallow or localised carrier.", "The remaining notes are on the crystal's structure and ground state.", "The gap of an oxide of Zn, Cd, In or tetravalent Sn in r²SCAN is often half the real one."], "caution": "Some of these results are doubtful; see the notes after them.", "values": {"host_band_gap_eV": 2.84, "stable_charges": [2, 1, 0], "further_charges_may_be_stable": true, "transition_levels": [{"charges": "+2/+1", "above_valence_band_eV": 2.74, "below_conduction_band_eV": 0.1, "kind": "shallow donor"}, {"charges": "+1/0", "above_valence_band_eV": 2.81, "below_conduction_band_eV": 0.02, "kind": "shallow donor"}], "formation_energy_with_fermi_level_at_valence_band_top_eV": {"+2": -3.43, "+1": -0.69, "0": 2.12}, "formation_energy_with_fermi_level_in_mid_gap_eV": -0.59, "growth_for_these_energies": {"favours_the_defect": "most", "chemical_potentials_from_elements_at_0_K_eV": {"Mg": -3.18}, "in_equilibrium_with": ["elemental Sn", "solid Mg₂SnO₄ from Alexandria"]}}, "structure": {"cell": {"a": 4.76, "c": 3.201}, "sites": [["Sn", "2a", 0, 0, 0], ["O", "4f", 0.3059, 0.3059, 0]], "relaxed_in": "r²SCAN", "starting_structure": "a measured one from the Crystallography Open Database"}, "ground_state": {"method": "r²SCAN", "program": "our DFT code", "energy_above_hull_meV_per_atom": 0, "magnetic_order": "none"}, "notes_on_the_results": {"notes": ["Aligned by the mean electrostatic potential, HSE06's valence-band top lies 0.90 eV below r²SCAN's, and its conduction-band bottom 0.15 eV above r²SCAN's, whose gap is 1.80 eV with the supercell's settings. These values leave out spin–orbit coupling, which hardly changes the ground state's gap. Unless it is said below, a deep level stays put while those edges move, so its depth changes by that edge's shift.", "With r²SCAN, VASP also relaxed the states that are stable or nearly so in a larger supercell, of 144 atoms whose images lie 13.5 Å apart, and corrected them likewise. That changed their energies by +0.02 eV at +2. The results include those changes, while the structures and any other state's energy are the first cell's. Counting from the valence-band top, the first cell alone gave (+2/+1) shallow, about 0.099 eV from the conduction-band bottom by a hydrogen-like model; (+1/0) shallow, about 0.025 eV from the conduction-band bottom by a hydrogen-like model.", "The level (+2/+1) is shallow: no deeper state of its electron was found by a search that began in PBEsol, and a hydrogen-like model with a calculated band mass of 0.22 free-electron masses binds it by roughly 0.099 eV. The level (+1/0) is shallow: no deeper state of its electron was found by a search that began in PBEsol, and a hydrogen-like model with a calculated band mass of 0.22 free-electron masses binds it by roughly 0.025 eV.", "At a charge of +2, it has 6 O at 1.90 to 2.14 Å.", "From its element at 0 K, whatever else that would form, it costs 3.18 eV less.", "No run was made at a negative charge, since the search stops where PBEsol shows no level of the defect's own for more electrons, so such a state isn't ruled out.", "O₂ is taken as no richer than at 1000 K and 1 bar, and all else is at 0 K. With the Fermi level less than 1.72 eV above the valence-band top its energy is below zero, so it would form until it had pushed the Fermi level back.", "The functionals r²SCAN and HSE06 agree that this defect can turn positive (a donor level), and that it is stable at a charge of +2, +1 and 0. A level counts here however deep it is, and needn't dope the crystal. Further charges may be stable in each. Of the levels that can be compared, (+2/+1) differs most: r²SCAN and HSE06 make it shallow by the same hydrogen-like model, and differ by under 1% of the gap. These results aren't independent: the hybrid starts from r²SCAN's structures and spins and tries no other charge, and r²SCAN takes HSE06's band edges. The defect wasn't calculated in DD-RSH-CAM.", "Across a series of dopants between the atoms in this crystal, r²SCAN and HSE06 agree on the trend of the levels that both give as values. Among 9 dopants, 13 pairs of those levels have the same charges and lie at least 5% of the gap apart in some functional, and both put 13 of these pairs in the same order. That leaves out any level that one of them doesn't settle, on which they may agree less. On whether a dopant can turn positive, negative, both or neither anywhere in the gap, they agree for 8 of the 8 whose stable charges both give. DD-RSH-CAM has too few of those levels to be compared."]}, "run_times": {"this_property": ["Our DFT code, r²SCAN single point (6 atoms, 175 k-points): 2 s on 4 vCPUs (AMD EPYC).", "Our DFT code, HSE06 single point (6 atoms, 175 k-points): 9 s on 16 vCPUs (AMD EPYC).", "Our DFT code, r²SCAN single point with band energies (6 atoms, 250 k-points, bands at 4 k-points): 5 s on 4 vCPUs (AMD EPYC).", "Our DFT code, r²SCAN DFPT Γ-point phonons, permittivity and Born charges with their ground state (6 atoms, 192 k-points, further k-points of its own for the field's response): 4 s on one H100 GPU.", "pydefect, finite-size charge corrections, 7 runs: 2 to 3 s each on 4 vCPUs (Intel Xeon), summing to 15 s.", "Its runs, timed or not, include those on the perfect crystal, and any on an element, but not those behind its hull of competing phases."]}}